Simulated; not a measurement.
{"formula": "RuGa2", "space_group": "Fddd", "property": "relaxed structure and ground state", "method": {"name": "PBE", "program": "dft", "in_general": "The crystal is relaxed with density functional theory in a plane-wave PAW code, using PBE, a GGA functional, with spin. DFT starts from a learned potential's guess (PET-MAD or PET-OMat) where that lies near the starting structure, and from the starting structure too where the guess goes far. A few collinear magnetic orders are tried wherever a moment survives, and the relaxation keeps the starting symmetry unless such an order lowers it. All this is at 0 K, for perfectly ordered crystals, without zero-point energy, spin–orbit coupling, a Hubbard U or long-range dispersion forces."}, "structure": {"origin_choice": 2, "cell": {"a": 4.784, "b": 8.27, "c": 8.758}, "sites": [["Ru", "8a", 0.125, 0.125, 0.125], ["Ga", "16f", 0.125, 0.4552, 0.125]], "relaxed_in": "PBE", "starting_structure": "a calculated one from the Materials Project", "before_relaxation": {"space_group": "Fddd", "origin_choice": 2, "cell": {"a": 4.727, "b": 8.189, "c": 8.69}, "sites": [["Ru", "8a", 0.125, 0.125, 0.125], ["Ga", "16f", 0.125, 0.4559, 0.125]]}}, "values": {"volume_Å3_per_atom": 14.44, "density_g_per_cm3": 9.22, "formation_energy_eV_per_atom": -0.388, "band_gap_eV": 0.11, "least_direct_gap_eV": 0.85, "magnetic_order": "none"}, "notes_on_the_results": {"notes": ["Relaxed RuGa₂: space group Fddd, 6 atoms in the primitive cell, 14.44 Å³ per atom, 9.22 g/cm³", "Neighbours: Ru has 10 Ga (4 at 2.58, 2 at 2.73 and 4 at 2.77 Å). Ga has 5 Ru (2 at 2.58, 1 at 2.73 and 2 at 2.77 Å) and 5 Ga (2 at 2.60, 2 at 2.74 and 1 at 2.81 Å). The shortest Ru–Ru distance is 3.24 Å.", "Formation energy: −0.388 eV per atom, from hcp Ru (space group P6_3/mmc) and α-Ga (space group Cmce).", "Magnetism: no moments survive from a start with parallel spins.", "Band gap (PBE): 0.11 eV, indirect, from Γ to a point near k = (0.67, 0, 0). The least direct gap is 0.85 eV, at a point near k = (0, 0, 0.55). Here k is in the reciprocal axes of the conventional cell."]}, "run_times": {"this_calculation": ["PBE single point, 5 runs (6 atoms): from 3 s (135 k-points, light settings) to 5 s (432 k-points) on 4 vCPUs (AMD EPYC), summing to 21 s.", "PBE relaxation (6 atoms, 6×6×6 k-mesh, 6 steps): 7 s on 4 vCPUs (AMD EPYC).", "PBE single point with band energies, 3 runs (6 atoms, 256 k-points): from 4 s (bands at 35 k-points) to 7 s (bands at 241 k-points) on 4 vCPUs (AMD EPYC), summing to 15 s.", "Together these used 2.9 vCPU-minutes."]}}